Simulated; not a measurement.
{"material": "amorphous Si₈₄Al₁₆ oxynitride with 59% N", "nominal_atomic_percent": {"Al": 6.44, "N": 35.23, "O": 24.49, "Si": 33.84}, "how_its_cells_were_made": "The learned potential PET-MAD-S 1.6 cooled 6 melts of about 98 atoms (starting temperature 3900 to 4100 K) at 86 to 91 K/ps, with its pressure corrected to DFT's, to 45% of their starting temperature, and then to 300 K in a few ps. VASP, in r²SCAN+rVV10 without spin, then relaxed each glass's atoms and volume at 0 K. Springs kept the hot anions from pairing. So fast a quench leaves more disorder than a real glass has, and the composition may really crystallise or unmix.", "cell": "Number 5 of 6. One cell's values scatter about the glass's.", "atoms_in_the_cell": {"Al": 6, "N": 34, "O": 24, "Si": 33}, "structure": {"method": "A learned potential's quench, last relaxed in r²SCAN+rVV10 by our DFT code.", "cubic_cell_side_angstrom": 10.41, "positions_angstrom": {"Al": [[8.97, 4.7, 9.75], [2.65, 4.88, 0.66], [7.94, 2.6, 4.35], [4.64, 4.16, 2.83], [2.26, 1.45, 6.89], [6.45, 9.03, 7.28]], "N": [[2.66, 5.77, 9.48], [9.1, 3.61, 5.29], [4.84, 8.92, 8.12], [8.06, 6.65, 3.9], [0.57, 1.96, 6.44], [3.85, 8.62, 5.65], [4.79, 4.17, 8.96], [0.85, 7.97, 9.58], [1.99, 10.25, 0.68], [9.9, 7.87, 1.77], [0.25, 5.55, 3.42], [0.73, 1.74, 9.22], [10.32, 1.31, 1.46], [9.92, 8.88, 7.31], [3.57, 8.23, 0.11], [1.87, 6.39, 1.4], [9.4, 6.09, 6.27], [1.58, 4.38, 5.54], [6.88, 4.56, 6.84], [2.54, 1.34, 2.83], [9.42, 3.93, 8.1], [2.16, 10.09, 7.99], [3.75, 5.8, 6.91], [5.35, 6.57, 9.4], [7.5, 8.01, 6.31], [6.03, 2.23, 8.31], [6.35, 2.43, 5.18], [5.9, 7.9, 3.81], [1.66, 3.38, 1.03], [5.89, 4.94, 3.9], [9.19, 3.19, 0.35], [4.97, 0.2, 4.02], [2.93, 3.03, 7.58], [3.99, 0.84, 6.48]], "O": [[3.41, 8.8, 2.8], [8.82, 9.05, 10.25], [8.02, 2.2, 2.74], [2.79, 4.26, 3.16], [3.55, 1.43, 9.52], [8.66, 1.49, 7.64], [8.79, 6.89, 8.82], [4.51, 4.84, 1.15], [8.35, 9.31, 3.78], [6.2, 8.88, 0.14], [0.57, 9.91, 3.25], [6.52, 0.24, 6.41], [1.95, 7.64, 7.1], [7.18, 10.12, 8.62], [7.64, 0.83, 0.58], [9.77, 5.93, 0.42], [10.3, 7.84, 4.5], [4.92, 2.52, 2.55], [4.25, 3.76, 5.44], [6.59, 6.14, 1.55], [0.62, 2.81, 3.69], [7.09, 4.63, 9.79], [2.7, 6.56, 4.56], [4.56, 0.16, 1.38]], "Si": [[1.18, 0.42, 2.08], [10.08, 2.3, 7.89], [6.55, 6.35, 3.21], [7.47, 8.15, 4.59], [8.7, 4.58, 6.67], [4.51, 8.92, 4.04], [0.26, 6.37, 1.88], [5.0, 8.21, 9.65], [0.36, 3.16, 5.27], [5.87, 4.07, 5.41], [4.24, 2.56, 8.55], [0.35, 2.53, 0.32], [5.35, 1.07, 5.44], [8.98, 7.53, 7.21], [4.05, 5.68, 8.6], [2.08, 0.63, 9.53], [3.71, 9.66, 7.09], [5.82, 5.5, 0.25], [6.38, 3.93, 8.38], [9.67, 7.65, 10.25], [3.07, 7.14, 6.06], [2.18, 7.18, 10.3], [0.97, 8.65, 7.96], [8.69, 1.87, 1.33], [7.14, 1.11, 7.74], [9.84, 8.76, 3.23], [7.47, 9.83, 10.25], [3.04, 4.26, 6.45], [1.86, 2.88, 2.65], [4.27, 1.08, 2.69], [1.79, 5.31, 4.12], [9.58, 6.36, 4.58], [3.41, 9.42, 1.27]]}}, "density": {"method": "The volume that VASP's r²SCAN+rVV10 gave after the learned potential's quench.", "known_error": "It was 4% from the measured density (root mean square) in 45 oxide glasses and dense films.", "g_per_cm3": 2.87}, "thermal_conductivity": {"method": "Calculated by the harmonic theory of Allen and Feldman, in r²SCAN+rVV10 without spin, by our plane-wave PAW DFT code. That relaxed the cell's atoms again at its volume, to 0.003 eV/Å, and found its force constants by perturbation theory, at 500 eV and Γ. They were interpolated to 4×4×4 wavevectors, with the long-ranged forces of the Born charges. A mode's diffusivity sums its couplings to the others by the heat flux, and we gave that sum's delta function a Gaussian's standard deviation of 1.8 meV, which is four spacings of the lower half of the modes. The modes have Bose–Einstein statistics, and the structure is frozen at every temperature. Anharmonicity, the long free paths of sound waves, any electrons' heat and a film's interfaces are left out.", "known_error": "It usually reads low, and it failed its check on films. For about 55 bulk oxide glasses at room temperature, it gave a median 0.8 of the measured value, and 0.65 to 1.1 for eight in ten. About a quarter of those were measured as diffusivities, which we multiplied by our own heat capacities. For 19 oxide and nitride films the median was 0.8 too, but that range was 0.5 to 1.6, and it predicted the changes between one laboratory's films no better than assuming none. In–Zn and In–Ga–Zn oxides read 0.45 to 0.75, and no oxide of Hf or Zr could be checked. Other temperatures are nearly unchecked, and the cold values can be much lower still, as Si₃N₄'s was at 100 K.", "cautions": ["Some of these results are doubtful; see the notes after them."], "at_300_k_w_per_m_k": 1.21, "along_x_y_and_z_at_300_k_w_per_m_k": [1.16, 1.2, 1.26], "by_temperature_w_per_m_k": {"100 K": 0.449, "150 K": 0.722, "200 K": 0.931, "250 K": 1.09, "300 K": 1.21, "400 K": 1.36, "500 K": 1.46, "600 K": 1.52}, "notes_on_the_results": {"cautions": ["In this cell, halving or doubling the Gaussian changes the value at 100 K by 10%."]}}, "dielectric_response": {"method": "Perturbation theory in r²SCAN+rVV10 by our DFT code, on a shifted 2×2×2 mesh, with the ions' part from the harmonic modes at Γ. One soft mode can dominate that part in a cell.", "known_error": "These weren't themselves checked against measurements. In 356 oxide cells both constants were a median 2% above those of a method in VASP, whose static constant erred by about 25% against measured oxides. That one was 1.6 to 1.8 times too high for five of nine films with much La or Zr, and only 0.4 to 0.6 of the four highest measured constants, those of Nb₂O₅, SrTa₂O₆, LaLuO₃ and a bismuth borate.", "electronic_dielectric_constant": 3.35, "static_dielectric_constant": 7.25, "mean_born_charges_e": {"Al": 2.77, "N": -2.26, "O": -1.94, "Si": 3.24}}, "run_times": ["r²SCAN+rVV10 relaxation, perturbation theory with a field and Allen–Feldman sums in our DFT code (97 atoms): 408 s on 16 vCPUs (AMD EPYC)."]}